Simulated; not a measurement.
{"formula": "SbTeI", "space_group": "C2/m", "property": "relaxed structure and ground state", "method": {"name": "PBE+D3", "program": "dft", "in_general": "The crystal is relaxed with density functional theory in a plane-wave PAW code, using PBE+D3, with spin. That is PBE, a GGA functional, with the D3(BJ) correction for dispersion forces. DFT starts from a learned potential's guess (PET-MAD or PET-OMat) where that lies near the starting structure, and from the starting structure too where the guess goes far. A few collinear magnetic orders are tried wherever a moment survives, and the relaxation keeps the starting symmetry unless such an order lowers it. All this is at 0 K, for perfectly ordered crystals, without zero-point energy, spin–orbit coupling or a Hubbard U.", "caveats": ["Spin–orbit coupling, which is left out, may narrow this gap. In our tests on 207 iodides, pooled over methods from PBE and r²SCAN to hybrids and G₀W₀, it took 0.2 eV off the gap in the median, and up to 0.5.", "It is sometimes given in P-1, a subgroup of this structure's C2/m."]}, "values": {"volume_Å3_per_atom": 34.26, "density_g_per_cm3": 6.08, "formation_energy_eV_per_atom": -0.223, "band_gap_eV": 0.7, "least_direct_gap_eV": 1.0, "magnetic_order": "none"}, "structure": {"cell": {"a": 13.631, "b": 4.212, "c": 9.142, "beta": 128.44}, "sites": [["Sb", "4i", 0.1332, 0, 0.2503], ["Te", "4i", 0.1722, 0, 0.5959], ["I", "4i", 0.4172, 0, 0.1344]], "relaxed_in": "PBE+D3", "starting_structure": "a measured one from the Crystallography Open Database", "before_relaxation": {"space_group": "C2/m", "cell": {"a": 13.676, "b": 4.228, "c": 9.194, "beta": 128.59}, "sites": [["Sb", "4i", 0.1342, 0, 0.2534], ["Te", "4i", 0.174, 0, 0.5944], ["I", "4i", 0.4184, 0, 0.1365]]}}, "measured": ["Measured at an unlisted temperature: a = 13.676 Å, b = 4.228 Å, c = 9.194 Å and β = 128.59° (Ibanez et al., Journal of Solid State Chemistry, 1983; COD 1008205). The relaxed volume is 1.1% smaller. In the measured cell, the relaxed fractional coordinates put every atom within 0.04 Å of its measured place."], "notes_on_the_results": {"notes": ["Relaxed SbTeI: space group C2/m, 6 atoms in the primitive cell, 34.26 Å³ per atom, 6.08 g/cm³", "Neighbours: Sb has 3 Te (1 at 2.86 and 2 at 2.97 Å), 4 I (2 at 3.22 and 2 at 3.78 Å) and 1 Sb at 3.67 Å. Te has 3 Sb (1 at 2.86 and 2 at 2.97 Å). I has 4 Sb (2 at 3.22 and 2 at 3.78 Å, the nearest two 82° apart).", "The strongest bonds, judged by their lengths, form chains, and the shortest contact between those is Sb–Sb at 3.67 Å.", "Formation energy: −0.223 eV per atom, from rhombohedral Sb (space group R-3m), trigonal Te (space group P3_121) and solid I₂ (space group Cmce).", "Magnetism: no moments survive from a start with parallel spins.", "Band gap (PBE+D3): 0.70 eV, indirect, from a point near k = (0, 0.15, 0) to a point near k = (0.35, 0, 0.35). The least direct gap is 1.00 eV, at a point near k = (0.39, 0, 0.34). Spin–orbit coupling, which is left out, may narrow this gap. In our tests on 207 iodides, pooled over methods from PBE and r²SCAN to hybrids and G₀W₀, it took 0.2 eV off the gap in the median, and up to 0.5. Here k is in the reciprocal axes of the conventional cell."]}, "run_times": {"this_calculation": ["PBE+D3 single point (6 atoms, 48 k-points, spin-polarised): 8 s on 4 vCPUs (AMD EPYC).", "PBE+D3 relaxation, 3 runs (6 atoms): from 41 s (108 k-points, 4 steps) to 98 s (81 k-points, 12 steps) on 4 vCPUs (Intel Xeon), summing to 3.8 min.", "PBE+D3 single point with band energies, 4 runs (6 atoms, 120 k-points): from 13 s to 18 s (both of those: bands at 10 k-points) on 4 vCPUs, summing to 61 s.", "s-dftd3, D3 dispersion energies at several volumes (6 atoms): 1 s on 4 vCPUs (AMD EPYC).", "Together these used 20 vCPU-minutes."]}}